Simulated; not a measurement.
{"formula": "LaYRhIr", "space_group": "F-43m", "property": "plasma frequency and Fermi velocity", "method": {"name": "r²SCAN", "program": "The DFT code and BoltzTraP2 26.3.1", "known_error": "In our tests on 28 metals, its plasma frequencies missed the measured ones by 13% in the median and were mostly too high, most of all in the magnets Fe and FeSn, at 1.7 and 2.6 times the measured."}, "notes": ["BoltzTraP2 interpolated the bands from 9880 irreducible k-points. The sums over the Fermi surface are at 300 K, without spin–orbit coupling. The plasma frequency is Drude's, unscreened. All electrons are taken to have one mean free path λ, which isn't calculated. Correlations that make electrons heavier are left out."], "structure": {"cell": {"a": 7.004}, "sites": [["La", "4a", 0, 0, 0], ["Y", "4b", 0.5, 0.5, 0.5], ["Rh", "4c", 0.25, 0.25, 0.25], ["Ir", "4d", 0.75, 0.75, 0.75]], "relaxed_in": "r²SCAN", "starting_structure": "a calculated one from the Alexandria database"}, "values": {"plasma_frequency_eV": 3.69, "rms_fermi_velocity_1e5_m_per_s": 4.62, "resistivity_times_mean_free_path_1e-16_ohm_m2": 19.3}, "ground_state": {"method": "r²SCAN", "program": "dft", "energy_above_hull_meV_per_atom": 113, "magnetic_order": "none"}, "notes_on_the_results": {"notes": ["On their own k-mesh, these sums have 0.52 states per eV and atom at the Fermi level."]}, "run_times": {"this_property": ["r²SCAN single point with band energies, 10 runs (4 atoms, 8×8×8 k-mesh): from 12 s (bands at 45 k-points) to 47 s (bands at 320 k-points) on 4 vCPUs, summing to 3.5 min.", "r²SCAN single point with band energies, 7 runs (4 atoms, 8×8×8 k-mesh): from 10 s (bands at 1,330 k-points) to 37 s (bands at 2,470 k-points) on 16 vCPUs, summing to 2.7 min.", "BoltzTraP2, band interpolation and Boltzmann transport, 5 runs (4 atoms, 4 bands): from 9 s (45 irreducible k-points) to 41 s (1,330 irreducible k-points) on 4 vCPUs (AMD EPYC), summing to 88 s.", "BoltzTraP2, band interpolation and Boltzmann transport, 2 runs (4 atoms, 4 bands): 2.7 min (3,654 irreducible k-points) and 20 min (9,880 irreducible k-points) on 32 vCPUs (AMD EPYC).", "Together these used 13 vCPU-hours."]}}